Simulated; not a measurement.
{"formula": "Y4NiCr3O12", "space_group": "P-1", "property": "electric field gradients and quadrupole couplings", "method": {"name": "r²SCAN+U (U = 2.4 eV on Ni and 1 eV on Cr)", "program": "our DFT code", "known_error": "In our tests on 74 crystals, none a known magnet or with a U, 83 quadrupole couplings lay typically 10% from the measured ones, but small ones can be far off, and in four salts with nearly degenerate d orbitals Fe's Mössbauer splittings were mostly 1.6 to 3 times too large."}, "notes": ["The gradients are for atoms at rest. Vzz is the tensor's principal value of largest size. A coupling is the size of eQVzz/h, for the isotope's tabulated quadrupole moment Q (Stone, IAEA, INDC(NDS)-0833, 2021). A site's number counts its element's sites in the structure's order.", "The gradient at Ni is less sure than the known error says. In our repeats of gradients over 0.3 × 10²¹ V/m² that passed our other checks, our DFT code's and VASP's sizes differed by over a quarter at 17 of 48 sites of Ni and 12 of 44 of Ir, against 4% of all others.", "The gradients are those of the magnetic state, whose order, uneven filling of the orbitals or slight distortion can give a site a gradient or an asymmetry that the structure's symmetry forbids. Where it makes a site's atoms differ, the largest is given. An NQR line leaves out the hyperfine field of that order, which would split it.", "The remaining notes are on the crystal's structure and ground state.", "In our tests on oxides, the gap in r²SCAN with a U missed measured ones by 0.5 eV on average, and was about as often too wide as too narrow.", "r²SCAN+U can choose the wrong magnetic order, or give one to a crystal that really has none."], "caution": "Some of these results are doubtful; see the notes after them.", "values": {"sites": {"Y1": {"Vzz_1e21_V_per_m2": -8.11, "asymmetry": 0.3}, "Y2": {"Vzz_1e21_V_per_m2": -7.42, "asymmetry": 0.47}, "Ni": {"Vzz_1e21_V_per_m2": -4.97, "asymmetry": 0.35, "isotope": "61Ni", "quadrupole_coupling_size_MHz": 19.5, "highest_NQR_line_MHz": 9.93}, "Cr1": {"Vzz_1e21_V_per_m2": -2.49, "asymmetry": 0.43, "isotope": "53Cr", "quadrupole_coupling_size_MHz": 9.05, "highest_NQR_line_MHz": 4.66}, "Cr2": {"Vzz_1e21_V_per_m2": -7.03, "asymmetry": 0.29, "isotope": "53Cr", "quadrupole_coupling_size_MHz": 25.5, "highest_NQR_line_MHz": 12.9}, "Cr3": {"Vzz_1e21_V_per_m2": -0.81, "asymmetry": 0.82, "isotope": "53Cr", "quadrupole_coupling_size_MHz": 2.93, "highest_NQR_line_MHz": 1.62}, "O1": {"Vzz_1e21_V_per_m2": 4.81, "asymmetry": 0.32, "Vzz_axis": "along c", "isotope": "17O", "quadrupole_coupling_size_MHz": 2.98, "highest_NQR_line_MHz": 0.875}, "O2": {"Vzz_1e21_V_per_m2": 4.77, "asymmetry": 0.44, "Vzz_axis": "at 19° to its shortest bond (to Cr)", "isotope": "17O", "quadrupole_coupling_size_MHz": 2.95, "highest_NQR_line_MHz": 0.856}, "O3": {"Vzz_1e21_V_per_m2": 4.75, "asymmetry": 0.65, "Vzz_axis": "at 20° to its shortest bond (to Cr)", "isotope": "17O", "quadrupole_coupling_size_MHz": 2.94, "highest_NQR_line_MHz": 0.824}, "O4": {"Vzz_1e21_V_per_m2": 4.72, "asymmetry": 0.44, "Vzz_axis": "at 15° to its shortest bond (to Cr)", "isotope": "17O", "quadrupole_coupling_size_MHz": 2.92, "highest_NQR_line_MHz": 0.847}, "O5": {"Vzz_1e21_V_per_m2": 5.02, "asymmetry": 0.89, "Vzz_axis": "at 12° to its shortest bond (to Cr)", "isotope": "17O", "quadrupole_coupling_size_MHz": 3.11, "highest_NQR_line_MHz": 0.837}, "O6": {"Vzz_1e21_V_per_m2": 5.76, "asymmetry": 0.19, "Vzz_axis": "along c", "isotope": "17O", "quadrupole_coupling_size_MHz": 3.57, "highest_NQR_line_MHz": 1.06}}}, "structure": {"cell": {"a": 5.229, "b": 5.537, "c": 7.559, "alpha": 90.14, "beta": 90.08, "gamma": 90.07}, "sites": [["Y", "2i", 0.0172, 0.4274, 0.2495], ["Y", "2i", 0.4836, 0.9336, 0.2505], ["Ni", "1a", 0, 0, 0], ["Cr", "1b", 0, 0, 0.5], ["Cr", "1e", 0.5, 0.5, 0], ["Cr", "1h", 0.5, 0.5, 0.5], ["O", "2i", 0.1075, 0.9632, 0.7473], ["O", "2i", 0.1931, 0.6969, 0.4441], ["O", "2i", 0.203, 0.6828, 0.051], ["O", "2i", 0.3079, 0.1982, 0.4455], ["O", "2i", 0.3217, 0.208, 0.0539], ["O", "2i", 0.3934, 0.4626, 0.7511]], "relaxed_in": "r²SCAN+U (U = 2.4 eV on Ni and 1 eV on Cr)", "starting_structure": "a guess, made by putting other elements into another crystal's structure, and relaxing or resizing it with learned potentials"}, "ground_state": {"method": "r²SCAN+U", "program": "our DFT code", "energy_above_hull_meV_per_atom": 4, "magnetic_order": "ferrimagnetic"}, "notes_on_the_results": {"notes": ["By Löwdin's projections, O1's p orbital along the axis of Vzz holds 1.64 electrons, and the two across it 1.72 each on average; O5's p orbital along the axis of Vzz holds 1.61 electrons, and the two across it 1.71 each on average; O6's p orbital along the axis of Vzz holds 1.60 electrons, and the two across it 1.72 each on average. These counts move charge from anions to cations, so they compare only between sites with like neighbours, and to about 0.03 electron. In our tests an imbalance of under 0.2 electron followed the gradient poorly.", "Where the asymmetry is near 1, Vzz's sign and axis say little.", "The remaining notes are on the crystal's structure and ground state.", "The electrons with a U may settle in several states, and this is the lowest that a search found in this cell."]}, "run_times": {"this_property": ["Our DFT code, r²SCAN+U single point with electric field gradients (20 atoms, 196 k-points, spin-polarised): 62 s on 16 vCPUs (AMD EPYC).", "Our DFT code, r²SCAN+U single point (20 atoms, 196 k-points, spin-polarised): 77 s on 16 vCPUs (AMD EPYC).", "Together these used 37 vCPU-minutes."]}}